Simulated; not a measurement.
{"formula": "Sr5CaSe6", "space_group": "C2/m", "property": "Seebeck coefficient against doping and temperature", "of": {"carriers": "electrons"}, "method": {"name": "Boltzmann equation at a constant relaxation time, on r²SCAN's bands with spin–orbit coupling and without rVV10", "program": "The DFT code and BoltzTraP2 26.3.1", "known_error": "In our only tests with gaps over 1 eV in r²SCAN, on three oxides and TiCoSb, whose gaps reach 2.2 eV, it fell short of all 14 measured coefficients, typically by a third."}, "notes": ["BoltzTraP2 interpolated the bands from 418 k-points that symmetry leaves distinct, and misses further points near the edges by about 2 meV.", "Each mass is that of one parabolic band with as many electrons and the same conductivity or Seebeck coefficient.", "The values without an axis are for grains of all orientations side by side. In so low a symmetry the axes are the conductivity's principal ones, which are found anew at each doping and temperature.", "While one sign of carrier conducts, the coefficient depends on how the relaxation time changes with energy, and not on its length. The second set of values has scattering in proportion to the density of states, which in doped crystals missed measurements by more, nearly always falling short, and sometimes had the wrong sign.", "The highest power factor is sought among the dopings of 10¹⁷ to 10²¹ per cm³ that give the coefficient the carriers' own sign, and leave the Fermi level within 0.5 eV of the gap.", "Doping only moves the Fermi level in the static crystal's bands, which is crude at 10²¹ per cm³. Phonon drag and polarons are left out, and whether the crystal can be so doped or so heated isn't calculated.", "The remaining notes are on the crystal's structure and ground state.", "The gap in r²SCAN+rVV10 is typically 20 to 30% too narrow, by our tests."], "structure": {"cell": {"a": 7.581, "b": 13.13, "c": 7.579, "beta": 109.49}, "sites": [["Sr", "2a", 0, 0, 0], ["Sr", "4g", 0, 0.3324, 0], ["Sr", "4h", 0, 0.1665, 0.5], ["Ca", "2d", 0, 0.5, 0.5], ["Se", "4i", 0.256, 0, 0.7455], ["Se", "8j", 0.2449, 0.3369, 0.7457]], "relaxed_in": "r²SCAN+rVV10", "starting_structure": "a calculated one from the Alexandria database"}, "values": {"net_doping_per_cm3": [1e+18, 1e+19, 1e+20, 1e+21], "seebeck_coefficient_microvolt_per_K": {"300 K": [-492, -296, -122, -28], "600 K": [-581, -384, -195, -55], "900 K": [-632, -435, -241, -82]}, "seebeck_coefficient_with_scattering_by_density_of_states_microvolt_per_K": {"300 K": [-442, -249, -89, -15], "600 K": [-534, -337, -154, -31], "900 K": [-586, -388, -198, -50]}, "seebeck_coefficient_by_axis_microvolt_per_K": {"best conducting": {"300 K": [-491, -296, -122, -27], "600 K": [-582, -384, -196, -60], "900 K": [-635, -438, -245, -89]}, "second": {"300 K": [-491, -296, -122, -30], "600 K": [-583, -385, -196, -51], "900 K": [-633, -436, -242, -76]}, "third": {"300 K": [-493, -297, -122, -28], "600 K": [-579, -382, -192, -54], "900 K": [-629, -431, -237, -82]}}, "conductivity_over_relaxation_time_1e18_per_ohm_m_s": {"300 K": [0.071, 0.7, 6.9, 62], "600 K": [0.069, 0.69, 6.8, 61], "900 K": [0.067, 0.67, 6.6, 59]}, "conductivity_over_relaxation_time_by_axis_1e18_per_ohm_m_s": {"best conducting": {"300 K": [0.071, 0.71, 7.0, 66], "600 K": [0.069, 0.69, 6.8, 64], "900 K": [0.068, 0.68, 6.7, 64]}, "second": {"300 K": [0.071, 0.7, 6.9, 64], "600 K": [0.069, 0.69, 6.8, 62], "900 K": [0.067, 0.67, 6.7, 60]}, "third": {"300 K": [0.07, 0.7, 6.9, 56], "600 K": [0.068, 0.68, 6.7, 55], "900 K": [0.065, 0.65, 6.4, 55]}}, "fermi_level_above_the_conduction_band_bottom_eV": {"300 K": [-0.08, -0.02, 0.07, 0.35], "600 K": [-0.22, -0.1, 0.04, 0.35], "900 K": [-0.38, -0.2, 0.0, 0.33]}, "conductivity_mass_in_electron_masses": {"300 K": [0.4, 0.4, 0.41, 0.46], "600 K": [0.41, 0.41, 0.41, 0.46], "900 K": [0.42, 0.42, 0.43, 0.47]}, "seebeck_mass_in_electron_masses": {"300 K": [0.99, 0.99, 0.99, 0.93], "600 K": [0.99, 0.99, 0.99, 0.93], "900 K": [0.98, 0.98, 0.98, 0.95]}, "highest_power_factor_over_relaxation_time_1e10_W_per_m_K2_s": {"300 K": 10, "600 K": 28, "900 K": 48}, "doping_at_that_power_factor_per_cm3": {"300 K": 9e+19, "600 K": 2e+20, "900 K": 4e+20}, "seebeck_coefficient_at_that_power_factor_microvolt_per_K": {"300 K": -132, "600 K": -142, "900 K": -145}, "gap_of_these_bands_eV": 2.48}, "ground_state": {"method": "r²SCAN+rVV10", "program": "dft", "energy_above_hull_meV_per_atom": 8, "magnetic_order": "none"}, "notes_on_the_results": {"notes": ["The bands have a gap of 2.48 eV, against a gap of 2.61 eV without spin–orbit coupling.", "Within 0.3 eV of their bottom, the conduction bands have minima at the zone-boundary point k = (0, 1, 0) (one valley), at the zone-boundary point k = (0.5, 0.5, −0.5) (2 valleys) and at a point near k = (0.6, 0, −0.38) (2 valleys, 0.30 eV higher). Here k is in the reciprocal axes of the conventional cell. Valleys with a barrier of under 15 meV between them count as one."]}, "run_times": {"this_property": ["r²SCAN single point, 2 runs (12 atoms): 10 s (3×3×3 k-mesh) and 26 s (5×5×5 k-mesh) on 4 vCPUs (AMD EPYC).", "r²SCAN single point with band energies (12 atoms, 3×3×3 k-mesh, bands at 77 k-points): 17 s on 16 vCPUs (AMD EPYC).", "r²SCAN single point with band energies (12 atoms, 3×3×3 k-mesh, bands at 27 k-points): 16 s on 4 vCPUs (AMD EPYC).", "r²SCAN+SOC single point with band energies, 3 runs (12 atoms, 3×3×3 k-mesh): from 24 s (bands at 39 k-points) to 1.7 min (bands at 212 k-points) on 16 vCPUs (AMD EPYC), summing to 3.7 min.", "BoltzTraP2, band interpolation and Boltzmann transport (12 atoms, 14 bands, 418 irreducible k-points): 8 s on 4 vCPUs (AMD EPYC).", "BoltzTraP2, band interpolation and search for valleys (12 atoms, 14 bands, 418 irreducible k-points): 4 s on 4 vCPUs (AMD EPYC).", "Together these used 68 vCPU-minutes."]}}